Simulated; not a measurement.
{"formula": "Ca5Y", "space_group": "P4/mmm", "property": "magnetic moments under pressure", "method": {"name": "r²SCAN, from cells of slightly less and more volume with the shape and atoms relaxed, at 0 K", "program": "dft", "known_error": "In our tests of r²SCAN on three strongly magnetic metals, the net moment's fall with pressure was within 12% of the measured one in two of them, but three times too small in YFe₂, and in 29 crystals whose d ln m/d ln V was 1 or more, another meta-GGA found no magnetic order in half, and typically differed by a factor of two in the rest."}, "notes": ["The remaining notes are on the crystal's structure and ground state.", "r²SCAN can give a metal moments that are too large, or that the real one lacks, and can choose the wrong order."], "caution": "The crystal's structure or ground state is in some doubt; see the notes after the results.", "values": {"log_moment_slope_with_log_volume": 0.06, "hydrostatic_bulk_modulus_GPa": 20.4}, "structure": {"cell": {"a": 3.876, "c": 16.432}, "sites": [["Ca", "1a", 0, 0, 0], ["Ca", "2g", 0, 0, 0.3461], ["Ca", "2h", 0.5, 0.5, 0.1727], ["Y", "1d", 0.5, 0.5, 0.5]], "relaxed_in": "r²SCAN", "starting_structure": "a calculated one from the Alexandria database"}, "ground_state": {"method": "r²SCAN", "program": "dft", "energy_above_hull_meV_per_atom": 52, "magnetic_order": "antiferromagnetic"}, "notes_on_the_results": {"notes": ["With 2% less and more volume (steps of 0.02 in ln V), and the shape and atoms relaxed, in the same magnetic order, the pressure changes by +0.42 and −0.39 GPa, which is a bulk modulus of 20.4 GPa. Each 1% of volume changes a by 0.32% and c by 0.37%.", "The integral of the spin density's size, which is 0.31 μB per atom, changes by +0.03% when squeezed and by +0.27% when stretched, so d ln m/d ln V is 0.06.", "The remaining notes are on the crystal's structure and ground state.", "In its magnetic order, a distortion shifts atoms by up to 0.08 Å, which is averaged out in the structure that is given."]}, "run_times": {"this_property": ["r²SCAN relaxation in a fixed cell, 8 runs (24 atoms, 126 k-points, spin-polarised): from 4.8 min (1 step) to 8.6 min (3 steps) on 16 vCPUs (Intel Xeon), summing to 53 min."]}}